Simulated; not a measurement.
{"formula": "CePdBi", "space_group": "F-43m", "property": "dielectric response", "method": {"name": "r²SCAN+rVV10 finite displacements for the vibrations and the Born charges, by forces and Berry phases, and HSE06 perturbation theory for the electronic permittivity, at 0 K, in its magnetic order and averaged over that order's domains", "program": "dft", "known_error": "In our tests of this method on magnetic insulators in which HSE06 gave a value, most of them with a U, the electronic permittivity was typically 5% from the measured one (12 crystals, whose mean errors reached 10%), and the static one typically 7% (15, many measured at room temperature, whose mean errors reached 21%)."}, "notes": ["Perturbation theory here doesn't take r²SCAN with spin, so the electronic permittivity is HSE06's, on the same structure.", "The indices and the reflectance, at normal incidence, hold well below the gap and above the vibrations, and the polarisability is by Clausius and Mossotti's relation.", "The listed frequencies are harmonic, at Γ and transverse, with each degenerate set given once. Stability away from Γ wasn't calculated.", "The static permittivity is for a cell that keeps its shape, so it leaves out any part from a piezoelectric strain.", "The values leave out spin–orbit coupling.", "The remaining notes are on the crystal's structure and ground state.", "r²SCAN leaves the 4f electron of trivalent Ce at the Fermi level, which can make an insulator a metal. A partly filled 4f shell has several states in r²SCAN, and a calculation can end in one that is up to 0.1 eV per atom above the lowest.", "In our tests on intermetallic compounds and pnictides of trivalent Ce, HSE06 narrowed the gap in over a third, and widened it in most others. So the gap in r²SCAN+rVV10 can be too wide as well as too narrow.", "With spin–orbit coupling a gap in r²SCAN+rVV10 is usually too narrow, so it needn't be nearer the real one than the gap without.", "r²SCAN+rVV10 can choose the wrong magnetic order, or give one to a crystal that really has none."], "caution": "Some of these results are doubtful; see the notes after them.", "values": {"static_permittivity": 19.3, "electronic_permittivity": 17.0, "ionic_permittivity": 2.36, "refractive_index": 4.12, "principal_refractive_indices": [4.12, 4.12, 4.12], "birefringence": 0.0, "reflectance_below_the_gap": 0.371, "electronic_polarisability_Å3_per_formula_unit": 16.0, "static_permittivity_tensor": [[19.3, 0, 0], [0, 19.3, 0], [0, 0, 19.3]], "electronic_permittivity_tensor": [[17.0, 0, 0], [0, 17.0, 0], [0, 0, 17.0]], "born_charges_e": [{"site": "Ce", "mean": 2.5}, {"site": "Pd", "mean": -1.28}, {"site": "Bi", "mean": -1.22}], "infrared_active_frequencies_cm-1": [111, 133], "permittivity_that_each_adds": [0.0, 2.35], "other_optical_frequencies_cm-1": [], "highest_polar_longitudinal_frequency_cm-1": 142}, "structure": {"cell": {"a": 6.827}, "sites": [["Ce", "4a", 0, 0, 0], ["Pd", "4c", 0.25, 0.25, 0.25], ["Bi", "4b", 0.5, 0.5, 0.5]], "relaxed_in": "r²SCAN+rVV10", "starting_structure": "a calculated one from the Materials Project"}, "ground_state": {"method": "r²SCAN+rVV10", "program": "dft", "energy_above_hull_meV_per_atom": 0, "magnetic_order": "antiferromagnetic", "kind_of_order_is_decided_in_this_method": false}, "notes_on_the_results": {"notes": ["Of the 2.36 that the ions add to the mean permittivity, 2.35 comes from the vibration at 133 cm⁻¹ (kinetic energy 67% Ce, 21% Pd and 12% Bi). The polar vibrations' mean frequency, weighted by what each adds and taken over inverse squares, is 133 cm⁻¹.", "The lowest optical vibration's kinetic energy is 56% Pd and 42% Bi, and the highest one's 67% Ce, 21% Pd and 12% Bi.", "Where the gap without exact exchange is narrow or closed, as it is here, HSE06's electronic permittivity can be far off.", "For comparison, the crystal was relaxed again and calculated wholly in PBEsol, with a U of 4 eV on Ce, without dispersion forces. Its volume there is 0.9% smaller. Its gap on the k-mesh is then 0.27 eV. That gives a mean electronic permittivity of 22.07 and a static one of 24.1, with the lowest vibration at 115 cm⁻¹. That relaxation, and any run in PBEsol with phonons or Berry phases, count in this record's times, but not in its values.", "The remaining notes are on the crystal's structure and ground state.", "The magnetic order is undecided, since the lowest states are too close to rank with confidence.", "The gap depends on the order: in r²SCAN+rVV10 and on the same k-points, another state, with a net moment of 1.0 μB per formula unit, has a gap that is 0.14 eV narrower."]}, "run_times": {"this_property": ["r²SCAN+rVV10 finite-difference Γ-point phonons with their ground state (6 atoms, 256 k-points, spin-polarised): 7.8 min on 16 vCPUs (AMD EPYC).", "r²SCAN+rVV10 single point with Berry-phase polarisation, stopped by an error (6 atoms, 8×8×8 k-mesh, spin-polarised): 39 s on 16 vCPUs (AMD EPYC).", "r²SCAN+rVV10 single point with Berry-phase polarisation, 7 runs (6 atoms, 8×8×8 k-mesh, spin-polarised): 55 s to 2.3 min each on 16 vCPUs (AMD EPYC), summing to 14 min.", "HSE06 single point (6 atoms, 49 k-points, spin-polarised): 95 s on 16 vCPUs (AMD EPYC).", "HSE06 DFPT permittivity and Born charges with their ground state (6 atoms, 49 k-points, 576-point non-uniform k-mesh for the field's response in a reduced basis, 3×3×3 k-mesh for the exact exchange in that response, spin-polarised): 20 min on 32 vCPUs (AMD EPYC).", "PBEsol+U single point, 9 runs (6 atoms, spin-polarised): from 7 s (32 k-points, light settings) to 68 s (64 k-points) on 4 vCPUs (AMD EPYC), summing to 4.8 min.", "PBEsol+U search for the lowest filling of the orbitals, 2 runs (6 atoms, 25 k-points, spin-polarised, light settings): 6 to 10 s each on 4 vCPUs (AMD EPYC).", "PBEsol+U relaxation (6 atoms, 108 k-points, spin-polarised, 4 steps): 33 s on 4 vCPUs (AMD EPYC).", "PBEsol+U single point with band energies, 2 runs (6 atoms, 256 k-points, spin-polarised): 31 s (bands at 8 k-points) and 54 s (bands at 98 k-points) on 4 vCPUs (AMD EPYC).", "PBEsol+U DFPT Γ-point phonons, permittivity and Born charges with their ground state (6 atoms, 256 k-points, 864-point non-uniform k-mesh for the field's response in a reduced basis, spin-polarised): 5.8 min on 16 vCPUs (AMD EPYC).", "Together these used 19 vCPU-hours."]}}